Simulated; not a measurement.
{"series": "A molecule breaks one of a surface atom's bonds (the etchant: HX; the proton's relay: none; the surface: Si(100)-(2×1), with one X on each dimer atom; the site: 1; the bond: to *Si (a back bond); the atom's end groups: X₂; the atom's bonds to the solid: 2; the earlier steps: 1 × X₂; the atom's replaced neighbours: 1 Ge)", "what_changes": "the halogen X", "about": "These values are gathered from the members' own records, and the series may have further members that aren't given here. A pair of members is compared in the methods that have both. The methods disagree on it if two put it in opposite orders, each by more than any stated margin, and it's otherwise too close to tell if one is within that margin. Signs are counted likewise. A percentage is null where the mean size is within the margin. Agreement between methods doesn't show that they're right.", "quantities": [{"quantity": "the adsorption energy, in eV", "methods_and_checks": [{"for": ["F"], "about": "Plane-wave PAW DFT on slabs in VASP 6.6.1, with no zero-point terms. A learned potential proposed the structures, r²SCAN+rVV10 converged them, and any other method is a single point on those. Where 17 saddles from the same search were set against experiments, mostly for small molecules on silicon and metals, r²SCAN+rVV10's energy from the gas was off by 0.38 eV on average (70% of their mean size), and too low in 16. Against seven measured activation energies of eliminations from silanes, halodisilanes and germanes in the gas, r²SCAN+rVV10 with zero-point terms was off by 0.18 eV on average (8%), and missed our mark on the changes between like reactions (0.28 eV off, or about 100% of their mean size). On those molecules ωB97M-V (7%) and CCSD(T) (5%) met our marks. The highest step of one atom's removal didn't predict the measured activation energies of eight whole etches of Si and SiO₂, and missed our mark. Three of those, all by halogens or their atoms, had a stage for which no path to a stable product was found, and the other five were off by 0.8 eV on average (about 80%). These checks, and any counts of repeated searches, are from calculations in our DFT code, another code. The quickest 26 of 28 steps that were searched afresh in both codes had the same sort of outcome, though in one a search found only a part of the path. Their r²SCAN+rVV10 barriers and other energies differed by a mean 0.018 eV (under 2%), and by at most 0.05 eV but for two reaction energies (0.13 and 0.28 eV), whose searches probably found different products. The other 2 weren't compared. RPBE has no dispersion term, so can put a state that dispersion binds, as it does a large adsorbed molecule, far too high. The methods' agreement is therefore also counted without it. A value “on a cluster” is a hybrid's on the slab, corrected to the named method on a cluster that is cut from it, and so isn't independent of that hybrid's."}, {"for": ["Cl"], "about": "Plane-wave PAW DFT on slabs in VASP 6.6.1, with no zero-point terms. A learned potential proposed the structures, r²SCAN+rVV10 converged them, and any other method is a single point on those. Where 17 saddles from the same search were set against experiments, mostly for small molecules on silicon and metals, r²SCAN+rVV10's energy from the gas was off by 0.38 eV on average (70% of their mean size), and too low in 16. Against seven measured activation energies of eliminations from silanes, halodisilanes and germanes in the gas, r²SCAN+rVV10 with zero-point terms was off by 0.18 eV on average (8%), and missed our mark on the changes between like reactions (0.28 eV off, or about 100% of their mean size). On those molecules ωB97M-V (7%) and CCSD(T) (5%) met our marks. The highest step of one atom's removal didn't predict the measured activation energies of eight whole etches of Si and SiO₂, and missed our mark. Three of those, all by halogens or their atoms, had a stage for which no path to a stable product was found, and the other five were off by 0.8 eV on average (about 80%). These checks, and any counts of repeated searches, are from calculations in our DFT code, another code. The quickest 26 of 28 steps that were searched afresh in both codes had the same sort of outcome, though in one a search found only a part of the path. Their r²SCAN+rVV10 barriers and other energies differed by a mean 0.018 eV (under 2%), and by at most 0.05 eV but for two reaction energies (0.13 and 0.28 eV), whose searches probably found different products. The other 2 weren't compared. RPBE has no dispersion term, so can put a state that dispersion binds, as it does a large adsorbed molecule, far too high. The methods' agreement is therefore also counted without it."}], "members": [{"member": "F", "r²SCAN+rVV10": -0.38, "CCSD(T) on a cluster": -0.26, "HSE06-D3(BJ)": -0.26, "rev-vdW-DF2": -0.29, "RPBE": 0.09, "ωB97M-V on a cluster": -0.3}, {"member": "Cl", "note": "Its own record lists a doubt. Its layer is crowded, and the value includes that strain or its relief.", "r²SCAN+rVV10": -0.17, "HSE06-D3(BJ)": -0.18, "rev-vdW-DF2": -0.16, "RPBE": 0.05}], "agreement": {"margin": 0.03, "all methods but CCSD(T) on a cluster and RPBE and ωB97M-V on a cluster": {"on_each_member's_sign": {"agree": 2, "disagree": 0}, "on_each_pair's_order": {"agree": 1, "disagree": 0}}, "all methods": {"on_each_member's_sign": {"agree": 0, "disagree": 2}, "on_each_pair's_order": {"agree": 0, "disagree": 1}}, "HSE06-D3(BJ) against r²SCAN+rVV10": {"on_each_member's_sign": {"agree": 2, "disagree": 0}, "on_each_pair's_order": {"agree": 1, "disagree": 0}, "mean_difference": 0.055, "mean_absolute_difference_as_percent_of_the_mean_size": 23.6, "mean_absolute_difference_in_changes_between_members_as_percent_of_their_mean_size": 61.9}, "rev-vdW-DF2 against r²SCAN+rVV10": {"on_each_member's_sign": {"agree": 2, "disagree": 0}, "on_each_pair's_order": {"agree": 1, "disagree": 0}, "mean_difference": 0.05, "mean_absolute_difference_as_percent_of_the_mean_size": 18.2, "mean_absolute_difference_in_changes_between_members_as_percent_of_their_mean_size": 38.1}, "RPBE against r²SCAN+rVV10": {"on_each_member's_sign": {"agree": 0, "disagree": 2}, "on_each_pair's_order": {"agree": 0, "disagree": 1}, "mean_difference": 0.345, "mean_absolute_difference_as_percent_of_the_mean_size": 125.5, "mean_absolute_difference_in_changes_between_members_as_percent_of_their_mean_size": 119.0}}}, {"quantity": "the reaction energy, in eV", "methods_and_checks": [{"for": ["F"], "about": "Plane-wave PAW DFT on slabs in VASP 6.6.1, with no zero-point terms. A learned potential proposed the structures, r²SCAN+rVV10 converged them, and any other method is a single point on those. Where 17 saddles from the same search were set against experiments, mostly for small molecules on silicon and metals, r²SCAN+rVV10's energy from the gas was off by 0.38 eV on average (70% of their mean size), and too low in 16. Against seven measured activation energies of eliminations from silanes, halodisilanes and germanes in the gas, r²SCAN+rVV10 with zero-point terms was off by 0.18 eV on average (8%), and missed our mark on the changes between like reactions (0.28 eV off, or about 100% of their mean size). On those molecules ωB97M-V (7%) and CCSD(T) (5%) met our marks. The highest step of one atom's removal didn't predict the measured activation energies of eight whole etches of Si and SiO₂, and missed our mark. Three of those, all by halogens or their atoms, had a stage for which no path to a stable product was found, and the other five were off by 0.8 eV on average (about 80%). These checks, and any counts of repeated searches, are from calculations in our DFT code, another code. The quickest 26 of 28 steps that were searched afresh in both codes had the same sort of outcome, though in one a search found only a part of the path. Their r²SCAN+rVV10 barriers and other energies differed by a mean 0.018 eV (under 2%), and by at most 0.05 eV but for two reaction energies (0.13 and 0.28 eV), whose searches probably found different products. The other 2 weren't compared. RPBE has no dispersion term, so can put a state that dispersion binds, as it does a large adsorbed molecule, far too high. The methods' agreement is therefore also counted without it. A value “on a cluster” is a hybrid's on the slab, corrected to the named method on a cluster that is cut from it, and so isn't independent of that hybrid's."}, {"for": ["Cl"], "about": "Plane-wave PAW DFT on slabs in VASP 6.6.1, with no zero-point terms. A learned potential proposed the structures, r²SCAN+rVV10 converged them, and any other method is a single point on those. Where 17 saddles from the same search were set against experiments, mostly for small molecules on silicon and metals, r²SCAN+rVV10's energy from the gas was off by 0.38 eV on average (70% of their mean size), and too low in 16. Against seven measured activation energies of eliminations from silanes, halodisilanes and germanes in the gas, r²SCAN+rVV10 with zero-point terms was off by 0.18 eV on average (8%), and missed our mark on the changes between like reactions (0.28 eV off, or about 100% of their mean size). On those molecules ωB97M-V (7%) and CCSD(T) (5%) met our marks. The highest step of one atom's removal didn't predict the measured activation energies of eight whole etches of Si and SiO₂, and missed our mark. Three of those, all by halogens or their atoms, had a stage for which no path to a stable product was found, and the other five were off by 0.8 eV on average (about 80%). These checks, and any counts of repeated searches, are from calculations in our DFT code, another code. The quickest 26 of 28 steps that were searched afresh in both codes had the same sort of outcome, though in one a search found only a part of the path. Their r²SCAN+rVV10 barriers and other energies differed by a mean 0.018 eV (under 2%), and by at most 0.05 eV but for two reaction energies (0.13 and 0.28 eV), whose searches probably found different products. The other 2 weren't compared. RPBE has no dispersion term, so can put a state that dispersion binds, as it does a large adsorbed molecule, far too high. The methods' agreement is therefore also counted without it."}], "members": [{"member": "F", "r²SCAN+rVV10": -1.3, "CCSD(T) on a cluster": -1.25, "HSE06-D3(BJ)": -1.06, "rev-vdW-DF2": -1.12, "RPBE": -0.77, "ωB97M-V on a cluster": -1.3}, {"member": "Cl", "note": "Its own record lists a doubt. Its layer is crowded, and the value includes that strain or its relief.", "r²SCAN+rVV10": -0.23, "HSE06-D3(BJ)": -0.18, "rev-vdW-DF2": -0.21, "RPBE": 0.58}], "agreement": {"margin": 0.03, "all methods but CCSD(T) on a cluster and RPBE and ωB97M-V on a cluster": {"on_each_member's_sign": {"agree": 2, "disagree": 0}, "on_each_pair's_order": {"agree": 1, "disagree": 0}}, "all methods": {"on_each_member's_sign": {"agree": 1, "disagree": 1}, "on_each_pair's_order": {"agree": 1, "disagree": 0}}, "HSE06-D3(BJ) against r²SCAN+rVV10": {"on_each_member's_sign": {"agree": 2, "disagree": 0}, "on_each_pair's_order": {"agree": 1, "disagree": 0}, "mean_difference": 0.145, "mean_absolute_difference_as_percent_of_the_mean_size": 19.0, "mean_absolute_difference_in_changes_between_members_as_percent_of_their_mean_size": 17.8}, "rev-vdW-DF2 against r²SCAN+rVV10": {"on_each_member's_sign": {"agree": 2, "disagree": 0}, "on_each_pair's_order": {"agree": 1, "disagree": 0}, "mean_difference": 0.1, "mean_absolute_difference_as_percent_of_the_mean_size": 13.1, "mean_absolute_difference_in_changes_between_members_as_percent_of_their_mean_size": 15.0}, "RPBE against r²SCAN+rVV10": {"on_each_member's_sign": {"agree": 1, "disagree": 1}, "on_each_pair's_order": {"agree": 1, "disagree": 0}, "mean_difference": 0.67, "mean_absolute_difference_as_percent_of_the_mean_size": 87.6, "mean_absolute_difference_in_changes_between_members_as_percent_of_their_mean_size": 26.2}}}]}